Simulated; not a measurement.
{"film": "Mo", "face": "Mo(110)", "precursor": "MoH2(EtCp)2", "co_reactants": ["CH3OH"], "abbreviations": {"EtCpH": "1-ethylcyclopentadiene, C7H10", "EtCp": "ethylcyclopentadienyl, C7H9"}, "about": "A calculated cycle of thermal atomic layer deposition (ALD), in growth on one face of the film itself, so it says nothing of nucleation on another material. Its values are calculated, and use a measurement only where they say so. The precursor and the process may never have been tried, and volatility wasn't calculated. * marks an adsorbed species, (g) a gas and (s) a solid. Formulas show which atoms are joined, and no multiple bonds.", "caveat": "In rev-vdW-DF2's tests of this slab with Cl, CO and an adatom, a finer k-mesh than the energies' moved an energy of adsorption by up to 0.03 eV (1.5%), a wider cell (where the site was the same) by 0.02 eV (0.8%), and more held layers by 0.02 eV (0.9%), where the percentages are of those energies' mean size. ", "series": ["Thermal ALD on Mo(110) with CH3OH, in which the metal's precursor changes", "Thermal ALD on Mo(110) from MoH2(EtCp)2, in which the co-reactant changes", "Thermal ALD from MoH2(EtCp)2 and CH3OH, in which the film or its face changes"], "conditions": "MoH2(EtCp)2 at 10 Pa for 2 s, then CH3OH at 100 Pa for 10 s, each followed by 5 s in vacuum.", "method": {"slab": "The slab was cut from the crystal at rev-vdW-DF2's lattice (a = 3.149 Å), and is 6.7 Å thick, with its lowest 50% of atoms held.", "dft": "Plane-wave PAW DFT in our DFT code. Each adsorbed fragment and each step was calculated alone on a slab about 11 to 14 Å wide. Learned potentials proposed poses and paths, and rev-vdW-DF2 gave the structures and the adsorbates' harmonic vibrations. r²SCAN+rVV10, optB88-vdW and RPBE are single points on those. optB88-vdW is close kin to rev-vdW-DF2, so their agreement shows little. RPBE has no dispersion, and can leave a molecule unbound on those structures, which acts as a false barrier to its landing, so its kinetics means little for bulky precursors.", "network": "The steps were listed by rule: the loss of each ligand, the scissions of small fragments, chosen transfers of H and of ligands, and the ways to volatile products. A step outside that list may be faster. A metal complex or silane that any of our cycles doses is taken only in the pose in which it lands, even where a step makes it on the face. Some have a form that is lower by 0.2 to about 2 eV, so such a step can be far too slow. A larger ligand breaks down only by the one or two routes that a rough search with the learned potential PET-MAD found easiest, and takes H in one order. That choice matters: for one Ru precursor, adding other cycles' carbon fragments cut the growth 7 to 600 times, and the precursor's own deposition thousands of times.", "rates": "Harmonic transition-state theory, on the adsorbates' own modes less a saddle's lowest, with those under 50 cm⁻¹ raised to that, and ideal gases with their full entropy. There's no tunnelling, and equivalent paths count once. Diffusion and a molecule's landing in its adsorbed state are assumed to have no barrier. An atom joins or leaves a solid, with no barrier, as a bare adatom. On a flat face a lone one usually lies well above the solid, so the last ligand may leave more easily at a real step or island. A metal atom can also do so with one of the face's O, as at a kink, and in a further run with one halogen. Either can give etching, which may or may not be real. Where DFT's layers of a compound film's own elements, or of Al or Zn, gather into islands, atoms also pass straight between those and the solids, which can speed etching as well as growth, though a step's values are a lone adatom's. Other atoms first have to leave theirs.", "simulation": "Our own mean-field rate equations, with 15 sites a nm² and nothing fitted to measurements, ran from the clean face for up to 100 cycles. Residues can go on building up for thousands, so even a growth that isn't marked as still changing may later fall, or stop. By-products never return, one with a metal, Si or B but no C or H leaves no faster than its vapour pressure in that functional allows (where it isn't also a reactant, and the calculated solids and 100 Pa of O2 can make it up; RPBE's is often many powers of ten above the others', and can give false etching), and the face keeps its structure. In a cycle, residues stay on top and block the face, and a solid that their chemical potentials favour is only noted. The precursor was also run by itself, on the steps that all its cycles on this face share, and once more with its metal's carbides, nitrides, oxides and phosphides free to grow and one atomic layer of the film within reach. Any carbon of its own can also become graphite, with no barrier, in a third such run, and in no other. In those three its own O, and its N except on a nitride, are crowded as its other fragments are. No other solid has a surface of its own, so the model can miss the growth of an oxide that ends a real window. The cycles ended sooner only where they repeated exactly, or were very slow to integrate. Any others are marked as still changing if their deposit varied by over 5% plus 0.005 atoms a nm² in the last 30, unless they swing. A swing's mean can depend on the time steps. Bare foreign adatoms that are under 1e-20 a site name no solid, unless the face also holds islands of them, or bare carbon chains.", "crowding": "A fragment's binding weakens as in DFT's layers of it, or of one with the same two or more atoms other than H, and steeply beyond the densest, which a small cell can make too sharp for a large ligand. Any other, and NH3, is raised by the layer's spreading pressure times its van der Waals footprint, and if it's volatile by at most its binding. Any attraction in DFT's layers is left out, unless single atoms gather into islands. A gas with a calculated vapour pressure counts as volatile above 1e-4 Pa, a sharp switch that can itself start or stop the growth. Only this cycle's own layers lend their curves, so another cycle on this face may crowd the same fragment differently. A molecule that may lie on top of the layer takes almost no room, so one that evaporates slowly can pile up past a layer. A metal complex's saddle is raised as its reactants are, and any other by the mean of its two sides. There are no hydrogen bonds between unlike species, so NH3 and H2O are hindered too much. In 5678 of our rev-vdW-DF2 calculations of a fragment or a saddle in a layer of another, made after this rule was chosen, the mean rise was 0.52 eV, and 0.80 eV by this rule, whose mean error was 0.50 eV (77% of the rises' mean size). 40% of those layers were of O, CO, Cl or F, and 75% on pure metals. A full layer can jam, since a step's products need their whole size in it, which can give a false lack of growth. Growth can be very sensitive to those sizes: making one residue 7% smaller cut one cycle's a hundredfold, and giving fragments that differ only in H their own sizes, in place of one, moved some onsets by over 200 K, in several functionals alike. The model also assumes that H crowds only H, that bare metal atoms crowd only each other, that a co-reactant's own O, N, halogen, Si, B, Al or Zn species crowd only each other (but for O beside a halide or oxide precursor), and that all the rest crowd each other. In DFT's layers those groups do crowd each other. The assumption stands in for a real layer's defects and for reactions on top of it, so the groups' amounts can add up to more than a real face holds. One further run has a single group. Where a layer was calculated in two cells, and its lone fragment binds more strongly in the wider one than in the narrower, that gain counts as part of the crowding here, also for the fragments that take its curve, and so isn't in the printed steps."}, "checks_against_measurements": ["This model missed our pass mark against published processes (70% of each outcome right, and temperatures within 50 K, better than guessing their median and 75% in order). So did an earlier version, whose cases guided its changes. It ran at its own doses, on flat faces, and is fitted to no case, but wasn't built blind to any. Growth counted, self-limited or not, at any temperature that the paper tried, unless one foreign solid stayed favoured. The figures are rev-vdW-DF2's. Its new cases are too few for a pass. Of 6 processes that grew the metal, it grew it in 3, but all of those are just old cases with one more dose. In 6 that grew an oxide or a nitride, it grew no metal, but nothing else either. For 7 precursors, its temperatures of decomposition were a mean 219 K from the published ones (42% of the absolute temperature; +162 K with its sign), or 120 K (23%; +40 K) if their carbon can become graphite, against 85 K for guessing their median. Many of the published ones are only upper bounds, and one is disputed. On the old cases, which are no test of the changes, it grew the metal in 19 of the 24 that did (RPBE in 4, and rev-vdW-DF2 in 2 if every adsorbate crowds every other), and wrongly in 3 of the 11 that didn't. It was off by 78 K (16%; +58 K) in 18 lowest reported temperatures of growth, against 47 K for guessing, and by 267 K (50%; +255 K) in 8 of decomposition, or 126 K (24%; +37 K) with graphite, against 86 K. Temperatures outside 50 to 650 °C count as those ends, and without graphite 9 of the 15 precursors didn't decompose below 650 °C. Most of the processes that grew the metal burn the ligands of Ru, Rh or Ir, and none confirms the model's growth from a chloride, or of a silicide or an aluminide.", "Against the tabulated enthalpies of 26 whole reactions of 12 precursors (halides, carbonyls and RuO₄), for each molecule of precursor, the mean absolute error was 1.57 eV (47% of the mean size) in rev-vdW-DF2, 1.59 (47%) in r²SCAN+rVV10, 1.94 (57%) in optB88-vdW and 1.76 (52%) in RPBE. Every one was too far uphill in every method, so the methods' spread doesn't show this error. VASP repeated three of them in all but RPBE, and was a further 0.05 to 0.36 eV uphill (2% to 13% of the error). In rev-vdW-DF2, 93 differences between them of over 0.3 eV (5.1 on average) were 15% off, and 95% had the right sign. So rev-vdW-DF2 missed our pass mark (0.5 eV and 15%). For 3 that burn two precursors' ligands, the mean absolute error was 5.53 eV (8.9% of the mean size) in rev-vdW-DF2, 4.46 (7.1%) in r²SCAN+rVV10, 5.67 (9.1%) in optB88-vdW and 4.88 (7.8%) in RPBE. So rev-vdW-DF2 missed our pass mark (the same).", "Against 15 barriers of small molecules on Ru, Rh, Ir and NiAl, derived from measurements (three are those of functionals that match molecular beams, one of them RPBE), the mean absolute error was 0.41 eV (46% of the mean size) in rev-vdW-DF2, 0.50 (55%) in r²SCAN+rVV10, 0.35 (39%) in optB88-vdW and 0.16 (18%) in RPBE. On average rev-vdW-DF2 put the 7 from the gas 0.56 eV (77%) too low, the 5 splittings on the surface 0.29 eV (31%) too low and the 3 recombinations 0.28 eV (22%) too high. In rev-vdW-DF2, 29 differences between them of over 0.2 eV (0.87 on average) were 58% off, and 86% had the right sign. So rev-vdW-DF2 missed our pass mark (0.2 eV and 25%, with differences under 50% off and 85% right in sign). RPBE met it. Trends between faces are barely tested. No measured case had a halogen, a precursor or a large ligand, or was on Mo or a silicide.", "Against 9 binding energies of H, O and small molecules on Ru, Rh and Ir, derived from measurements, the mean absolute error was 0.33 eV (29% of the mean size) in rev-vdW-DF2, 0.49 (43%) in r²SCAN+rVV10, 0.33 (29%) in optB88-vdW and 0.29 (25%) in RPBE. In rev-vdW-DF2, all of them were too strong. RPBE's error is mostly that of NH₃ and two alkanes, which it binds too weakly or not at all. In rev-vdW-DF2, 7 differences between them of over 0.2 eV (0.61 on average) were 25% off, and 100% had the right sign. So rev-vdW-DF2 missed our pass mark (0.2 eV and 25%, with differences under 50% off and 85% right in sign). Trends between faces are barely tested. No measured case had a halogen, a precursor or a large ligand, or was on Mo or a compound."], "this_network": {"fragments": 76, "steps": {"with a saddle": 108, "with no saddle on their lowest proposed path": 1, "with an estimated top": 5, "dropped, since a fragment of theirs falls apart by itself": 1}, "layers": 11}, "how_steps_are_given": "Each functional's list is the reaction energy and the barrier (electronic, in eV), and log10 of the rate constant per second at 200, 300 and 400 °C. All are for the bare face, and count from reactants that lie apart, so crowding changes them. A rate is the constant times each reactant's coverage, and a landing's is for one site at its dose's pressure. The bonds and the prefactor are rev-vdW-DF2's, and the prefactor goes with the electronic barrier at 300 °C. The lists of fastest steps rank only scissions, chosen transfers and desorption, and not additions or most other reverse steps, which may be faster.", "cycle": {"simulation": "rev-vdW-DF2's at 400 °C", "outcome": "no growth of Mo, with solid C favoured", "route": "A closed route for one unit of film, which doesn't run at any useful rate. It's pieced together from the commonest steps in any of that simulation's cycles, with a preference for taking up a co-reactant and for ordinary by-products.", "net": {"reaction": "MoH2(EtCp)2(g) + 9 CH3OH(g) → Mo(s) + 9 CO(g) + 14 CH4(g)", "electronic energy, and free energy at 200, 300 and 400 °C with each gas at 1 bar, in eV": {"rev-vdW-DF2": [0.23, -9.75, -11.56, -13.35], "r²SCAN+rVV10": [0.43, -9.55, -11.36, -13.14], "optB88-vdW": [-0.61, -10.59, -12.4, -14.19], "RPBE": [-3.26, -13.24, -15.05, -16.84]}, "agreement": "The functionals agree on the sign at 300 °C, where they differ by up to 3.69 eV, or 29% of its mean size.", "by_other_methods": {"about": "Enthalpy at 298 K, partly from measurement. The gases and the solid's free atoms are in each method, in Gaussians, with rev-vdW-DF2's vibrations. The atoms condense by their elements' measured enthalpies of sublimation (CRC Handbook, 2000), and a compound forms from its elements in rev-vdW-DF2. It has no spin–orbit coupling, whose lowering of a heavy atom would put deposition further downhill. No rate or simulation uses it. Against the tabulated enthalpies of 12 reductions of gaseous halides and oxides by H₂, the mean absolute error was 0.46 eV (20% of the mean size) in ωB97M-V, 0.55 (23%) in ωB97M(2) and 0.35 (15%) in CCSD(T). So ωB97M-V missed our pass mark (0.5 eV and 15%). On the 26 reactions by which the slabs' methods were checked, the mean absolute error was 0.72 eV (21% of the mean size) in ωB97M-V, 0.85 (25%) in ωB97M(2) and 0.32 (9.4%) in CCSD(T). On the 3 that burn ligands, the mean absolute error was 1.68 eV (2.7% of the mean size) in ωB97M-V, 1.68 (2.7%) in ωB97M(2) and 0.32 (2.1%) in CCSD(T) (on the 1 that gave a value). No scored case had Rh or Ir.", "enthalpy_at_25_°C_eV": {"CCSD(T)": -4.12, "ωB97M-V": -4.03, "ωB97M(2)": -3.85}}}, "doses": [{"dose": "MoH2(EtCp)2", "sum": "MoH2(EtCp)2(g) → Mo(s) + 2 CCCHCHCCC* + 16 H*", "steps": [{"step": "MoH2(EtCp)2(g) → MoH2(EtCp)2*", "rev-vdW-DF2": [-4.77, 0.0, 3.7, 3.6, 3.6], "r²SCAN+rVV10": [-5.22, 0.0, 3.7, 3.6, 3.6], "optB88-vdW": [-4.59, 0.0, 3.7, 3.6, 3.6], "RPBE": [-2.17, 0.0, 3.7, 3.6, 3.6]}, {"step": "MoH2(EtCp)2* → MoH(EtCp)2* + H*, with no saddle by assumption", "note": "Many starts of MoH2(EtCp)2* fell apart as they relaxed on the learned potential PET-MAD, so the simulation lets it split and rejoin with no saddle, beside any path that has one. DFT didn't test that.", "reaction_energy_eV": {"rev-vdW-DF2": -0.23, "r²SCAN+rVV10": -0.28, "optB88-vdW": -0.23, "RPBE": 0.01}}, {"step": "MoH(EtCp)2* → Mo(EtCp)2* + H*", "rev-vdW-DF2": [-0.23, 0.12, 12.3, 12.5, 12.7], "r²SCAN+rVV10": [-0.26, 0.16, 11.9, 12.2, 12.3], "optB88-vdW": [-0.21, 0.11, 12.5, 12.6, 12.7], "RPBE": [-0.17, 0.04, 13.0, 13.1, 13.1], "bonds_at_the_saddle": "Mo–H 2.50 Å", "log10_prefactor": 13.6}, {"step": "Mo(EtCp)2* → Mo(cyclo[C(CHCH3)CHCHCHCH])(EtCp)* + H*", "rev-vdW-DF2": [-0.56, 0.54, 8.2, 9.1, 9.7], "r²SCAN+rVV10": [-0.62, 0.57, 8.0, 8.8, 9.5], "optB88-vdW": [-0.51, 0.59, 7.7, 8.6, 9.3], "RPBE": [-0.56, 0.56, 8.0, 8.9, 9.5], "bonds_at_the_saddle": "C–H 1.57 Å", "log10_prefactor": 13.8}, {"step": "Mo(cyclo[C(CHCH3)CHCHCHCH])(EtCp)* → Mo(EtCp)* + cyclo[C(CHCH3)CHCHCHCH]*", "rev-vdW-DF2": [-0.08, 0.56, 7.5, 8.5, 9.3], "r²SCAN+rVV10": [-0.16, 0.6, 7.1, 8.2, 9.0], "optB88-vdW": [0.02, 0.51, 8.0, 9.0, 9.6], "RPBE": [0.46, 0.49, 8.3, 9.2, 9.8], "bonds_at_the_saddle": "Mo–C 3.19 Å", "log10_prefactor": 13.5}, {"step": "Mo(EtCp)* → Mo(cyclo[C(CHCH3)CHCHCHCH])* + H*", "rev-vdW-DF2": [-0.63, 0.27, 11.0, 11.3, 11.5], "r²SCAN+rVV10": [-0.76, 0.28, 10.9, 11.2, 11.5], "optB88-vdW": [-0.54, 0.33, 10.3, 10.7, 11.1], "RPBE": [-0.39, 0.36, 10.0, 10.5, 10.8], "bonds_at_the_saddle": "C–H 1.48 Å", "log10_prefactor": 13.7}, {"step": "Mo(cyclo[C(CHCH3)CHCHCHCH])* → Mo* + cyclo[C(CHCH3)CHCHCHCH]*", "rev-vdW-DF2": [-0.04, 0.18, 11.1, 11.5, 11.7], "r²SCAN+rVV10": [-0.01, 0.22, 10.6, 11.0, 11.4], "optB88-vdW": [-0.12, 0.12, 11.7, 12.0, 12.2], "RPBE": [-0.2, 0.11, 11.9, 12.1, 12.2], "bonds_at_the_saddle": "Mo–C 3.06 Å", "log10_prefactor": 13.0}, {"step": "cyclo[C(CHCH3)CHCHCHCH]* → cyclo[C(CHCH2)CHCHCHCH]* + H*", "times": "2", "rev-vdW-DF2": [-0.79, 0.33, 10.6, 11.0, 11.3], "r²SCAN+rVV10": [-0.88, 0.3, 10.9, 11.2, 11.5], "optB88-vdW": [-0.74, 0.41, 9.8, 10.3, 10.7], "RPBE": [-0.67, 0.39, 10.0, 10.5, 10.9], "bonds_at_the_saddle": "C–H 1.51 Å", "log10_prefactor": 13.9}, {"step": "cyclo[C(CHCH2)CHCHCHCH]* → cyclo[C(CHCH)CHCHCHCH]* + H*", "times": "2", "rev-vdW-DF2": [-0.38, 0.72, 6.7, 7.8, 8.6], "r²SCAN+rVV10": [-0.45, 0.72, 6.7, 7.8, 8.6], "optB88-vdW": [-0.33, 0.79, 5.9, 7.1, 8.0], "RPBE": [-0.32, 0.76, 6.2, 7.4, 8.2], "bonds_at_the_saddle": "C–H 1.45 Å", "log10_prefactor": 14.1}, {"step": "cyclo[C(CHCH)CHCHCHCH]* → cyclo[C(CHC)CHCHCHCH]* + H*", "times": "2", "rev-vdW-DF2": [-0.25, 0.64, 7.3, 8.4, 9.1], "r²SCAN+rVV10": [-0.31, 0.71, 6.6, 7.8, 8.6], "optB88-vdW": [-0.25, 0.63, 7.5, 8.5, 9.2], "RPBE": [-0.24, 0.62, 7.5, 8.6, 9.3], "bonds_at_the_saddle": "C–H 1.72 Å", "log10_prefactor": 14.0}, {"step": "cyclo[C(CHC)CHCHCHCH]* → cyclo[C(CC)CHCHCHCH]* + H*", "times": "2", "rev-vdW-DF2": [-0.19, 0.79, 6.1, 7.4, 8.3], "r²SCAN+rVV10": [-0.27, 0.79, 6.1, 7.3, 8.2], "optB88-vdW": [-0.15, 0.85, 5.4, 6.8, 7.8], "RPBE": [-0.15, 0.84, 5.6, 6.9, 7.9], "bonds_at_the_saddle": "C–H 1.52 Å", "log10_prefactor": 14.3}, {"step": "cyclo[C(CC)CHCHCHCH]* → CHCHCHCHCCC*", "times": "2", "rev-vdW-DF2": [-0.13, 0.93, 4.0, 5.6, 6.8], "r²SCAN+rVV10": [-0.21, 0.94, 3.9, 5.6, 6.7], "optB88-vdW": [-0.09, 0.98, 3.5, 5.3, 6.5], "RPBE": [-0.11, 0.97, 3.6, 5.3, 6.5], "bonds_at_the_saddle": "C–C 2.00 Å", "log10_prefactor": 13.8}, {"step": "CHCHCHCHCCC* → CCHCHCHCCC* + H*", "times": "2", "rev-vdW-DF2": [-0.43, 0.42, 9.8, 10.4, 10.9], "r²SCAN+rVV10": [-0.51, 0.44, 9.7, 10.3, 10.8], "optB88-vdW": [-0.43, 0.45, 9.5, 10.2, 10.7], "RPBE": [-0.44, 0.44, 9.6, 10.3, 10.8], "bonds_at_the_saddle": "C–H 1.55 Å", "log10_prefactor": 14.1}, {"step": "CCHCHCHCCC* → CCCHCHCCC* + H*", "times": "2", "rev-vdW-DF2": [-0.52, 0.51, 8.5, 9.3, 9.8], "r²SCAN+rVV10": [-0.63, 0.48, 8.8, 9.5, 10.0], "optB88-vdW": [-0.48, 0.57, 7.9, 8.8, 9.4], "RPBE": [-0.45, 0.61, 7.4, 8.4, 9.1], "bonds_at_the_saddle": "C–H 1.51 Å", "log10_prefactor": 13.8}, {"step": "Mo* → Mo(s)", "reaction_energy_eV": {"rev-vdW-DF2": -1.12, "r²SCAN+rVV10": -1.18, "optB88-vdW": -1.03, "RPBE": -0.99}}]}, {"dose": "CH3OH", "sum": "2 CCCHCHCCC* + 9 CH3OH(g) + 16 H* → 9 CO(g) + 14 CH4(g)", "steps": [{"step": "CCCHCHCCC* → CCHCHCC* + C2*", "times": "2", "rev-vdW-DF2": [-0.55, 1.05, 2.3, 4.2, 5.5], "r²SCAN+rVV10": [-0.58, 1.12, 1.5, 3.5, 5.0], "optB88-vdW": [-0.6, 1.03, 2.5, 4.3, 5.7], "RPBE": [-0.58, 1.09, 1.8, 3.8, 5.2], "bonds_at_the_saddle": "C–C 2.22 Å", "log10_prefactor": 13.4}, {"step": "CCHCHCC* → CHCC* + CHC*", "times": "2", "rev-vdW-DF2": [-0.28, 1.07, 2.7, 4.6, 5.9], "r²SCAN+rVV10": [-0.41, 1.03, 3.1, 4.9, 6.1], "optB88-vdW": [-0.2, 1.16, 1.7, 3.7, 5.1], "RPBE": [-0.21, 1.17, 1.6, 3.6, 5.1], "bonds_at_the_saddle": "C–C 1.90 Å", "log10_prefactor": 13.9}, {"step": "CH3OH(g) → CH3OH*", "times": "9", "rev-vdW-DF2": [-0.84, 0.0, 5.2, 5.1, 5.1], "r²SCAN+rVV10": [-0.96, 0.0, 5.2, 5.1, 5.1], "optB88-vdW": [-0.87, 0.0, 5.2, 5.1, 5.1], "RPBE": [-0.27, 0.0, 4.4, 4.1, 4.0]}, {"step": "CHCC* → C2* + CH*", "times": "2", "rev-vdW-DF2": [-0.85, 0.48, 8.3, 9.1, 9.8], "r²SCAN+rVV10": [-0.97, 0.49, 8.2, 9.1, 9.7], "optB88-vdW": [-0.89, 0.47, 8.4, 9.2, 9.8], "RPBE": [-0.89, 0.48, 8.3, 9.2, 9.8], "bonds_at_the_saddle": "C–C 1.95 Å", "log10_prefactor": 13.4}, {"step": "CH3OH* → CH3O* + H*", "times": "9", "rev-vdW-DF2": [-1.57, 0.25, 11.6, 11.7, 11.9], "r²SCAN+rVV10": [-1.69, 0.25, 11.5, 11.7, 11.8], "optB88-vdW": [-1.58, 0.28, 11.2, 11.4, 11.6], "RPBE": [-1.29, 0.41, 9.8, 10.3, 10.6], "bonds_at_the_saddle": "O–H 1.18 Å", "log10_prefactor": 13.9}, {"step": "CH3O* → CH3* + O*", "times": "9", "rev-vdW-DF2": [-1.51, 1.2, 2.1, 4.2, 5.7], "r²SCAN+rVV10": [-1.65, 1.34, 0.6, 3.0, 4.7], "optB88-vdW": [-1.44, 1.19, 2.3, 4.4, 5.8], "RPBE": [-1.38, 1.17, 2.4, 4.5, 5.9], "bonds_at_the_saddle": "C–O 2.02 Å", "log10_prefactor": 14.8}, {"step": "CHC* → C2* + H*", "times": "2", "rev-vdW-DF2": [-0.15, 1.0, 3.8, 5.5, 6.6], "r²SCAN+rVV10": [-0.21, 1.02, 3.6, 5.3, 6.5], "optB88-vdW": [-0.14, 1.05, 3.3, 5.1, 6.3], "RPBE": [-0.1, 1.05, 3.3, 5.0, 6.3], "bonds_at_the_saddle": "C–H 1.39 Å", "log10_prefactor": 14.3}, {"step": "C2* → 2 C*", "times": "6", "rev-vdW-DF2": [0.13, 1.78, -5.2, -2.0, 0.3], "r²SCAN+rVV10": [0.1, 1.82, -5.6, -2.3, 0.1], "optB88-vdW": [0.21, 1.78, -5.1, -1.9, 0.4], "RPBE": [0.35, 1.74, -4.7, -1.5, 0.7], "bonds_at_the_saddle": "C–C 2.06 Å", "log10_prefactor": 13.7}, {"step": "C* + H* → CH*", "times": "3", "rev-vdW-DF2": [0.01, 1.12, 1.5, 3.6, 5.0], "r²SCAN+rVV10": [0.03, 1.21, 0.5, 2.7, 4.3], "optB88-vdW": [-0.04, 1.13, 1.4, 3.5, 4.9], "RPBE": [-0.16, 1.08, 1.9, 3.9, 5.3], "bonds_at_the_saddle": "C–H 1.53 Å", "log10_prefactor": 13.4}, {"step": "CH* + H* → CH2*", "times": "5", "rev-vdW-DF2": [0.77, 0.94, 3.1, 4.8, 6.1], "r²SCAN+rVV10": [0.85, 1.01, 2.4, 4.3, 5.6], "optB88-vdW": [0.77, 0.97, 2.8, 4.6, 5.9], "RPBE": [0.75, 0.93, 3.2, 4.9, 6.2], "bonds_at_the_saddle": "C–H 1.51 Å", "log10_prefactor": 13.1}, {"step": "CH2* + H* → CH3*", "times": "5", "rev-vdW-DF2": [0.24, 0.89, 3.0, 4.7, 5.9], "r²SCAN+rVV10": [0.32, 1.0, 1.8, 3.7, 5.0], "optB88-vdW": [0.21, 0.9, 2.9, 4.6, 5.8], "RPBE": [0.2, 0.89, 3.0, 4.7, 5.9], "bonds_at_the_saddle": "C–H 1.59 Å", "log10_prefactor": 12.5}, {"step": "CH3* + H* → CH4*", "times": "14", "rev-vdW-DF2": [0.81, 1.49, -2.4, 0.4, 2.4], "r²SCAN+rVV10": [0.96, 1.61, -3.6, -0.6, 1.6], "optB88-vdW": [0.68, 1.48, -2.3, 0.5, 2.5], "RPBE": [0.33, 1.39, -1.3, 1.3, 3.2], "bonds_at_the_saddle": "C–H 1.37 Å", "log10_prefactor": 13.6}, {"step": "CH4* → CH4(g)", "times": "14", "rev-vdW-DF2": [0.12, 0.12, 11.2, 11.2, 11.2], "r²SCAN+rVV10": [0.16, 0.16, 10.8, 10.9, 10.9], "optB88-vdW": [0.16, 0.16, 10.8, 10.9, 11.0], "RPBE": [-0.08, 0.0, 13.0, 13.0, 12.7], "log10_prefactor": 12.3}, {"step": "C* + O* → CO*", "times": "9", "rev-vdW-DF2": [1.73, 2.56, -13.8, -9.0, -5.7], "r²SCAN+rVV10": [1.88, 2.79, -16.1, -11.0, -7.4], "optB88-vdW": [1.71, 2.54, -13.5, -8.8, -5.5], "RPBE": [1.4, 2.42, -12.3, -7.8, -4.7], "bonds_at_the_saddle": "C–O 1.88 Å", "log10_prefactor": 13.5}, {"step": "CO* → CO(g)", "times": "9", "rev-vdW-DF2": [1.97, 1.97, -4.7, -1.1, 1.4], "r²SCAN+rVV10": [2.17, 2.17, -6.7, -2.8, -0.1], "optB88-vdW": [1.91, 1.91, -4.0, -0.5, 1.8], "RPBE": [1.45, 1.45, 0.9, 3.5, 5.3], "log10_prefactor": 16.2}]}]}, "competing_reactions": {"fastest_steps_of_each_reactant_and_ligand": {"MoH2(EtCp)2*": [{"step": "MoH2(EtCp)2* → MoH(EtCp)2* + H*, with no saddle by assumption", "values": "as above"}, {"step": "MoH2(EtCp)2* → MoH(EtCp)2* + H*", "rev-vdW-DF2": [-0.23, 0.16, 12.0, 12.3, 12.4], "r²SCAN+rVV10": [-0.28, 0.18, 11.8, 12.1, 12.3], "optB88-vdW": [-0.23, 0.16, 12.0, 12.2, 12.4], "RPBE": [0.01, 0.21, 11.4, 11.8, 12.0], "bonds_at_the_saddle": "Mo–H 2.29 Å", "log10_prefactor": 13.6}, {"step": "MoH2(EtCp)2* → MoH2(cyclo[C(CHCH3)CHCHCHCH])(EtCp)* + H*", "rev-vdW-DF2": [-0.75, 0.3, 10.7, 11.0, 11.3], "r²SCAN+rVV10": [-0.9, 0.3, 10.7, 11.1, 11.3], "optB88-vdW": [-0.67, 0.35, 10.2, 10.6, 11.0], "RPBE": [-0.26, 0.48, 8.8, 9.5, 10.0], "bonds_at_the_saddle": "C–H 1.46 Å", "log10_prefactor": 13.7}, {"step": "MoH2(EtCp)2* → MoH2(EtCp)2(g)", "rev-vdW-DF2": [4.77, 4.77, -33.8, -24.7, -18.4], "r²SCAN+rVV10": [5.22, 5.22, -38.6, -28.7, -21.8], "optB88-vdW": [4.59, 4.59, -31.9, -23.1, -17.0], "RPBE": [2.17, 2.17, -6.1, -1.9, 1.1], "log10_prefactor": 17.2}], "CH3OH*": [{"step": "CH3OH* → CH3O* + H*", "values": "as above"}, {"step": "CH3OH* → CH3OH(g)", "rev-vdW-DF2": [0.84, 0.84, 7.7, 9.1, 10.0], "r²SCAN+rVV10": [0.96, 0.96, 6.4, 8.0, 9.1], "optB88-vdW": [0.87, 0.87, 7.4, 8.8, 9.8], "RPBE": [0.27, 0.27, 13.0, 13.1, 13.1], "log10_prefactor": 16.5}, {"step": "CH3OH* → CH2OH* + H*", "rev-vdW-DF2": [-0.56, 0.69, 6.2, 7.2, 7.9], "r²SCAN+rVV10": [-0.66, 0.72, 6.0, 7.0, 7.7], "optB88-vdW": [-0.47, 0.78, 5.3, 6.4, 7.3], "RPBE": [-0.26, 0.91, 3.9, 5.3, 6.3], "bonds_at_the_saddle": "C–H 1.48 Å", "log10_prefactor": 13.3}], "(EtCp)*": [{"step": "(EtCp)* → cyclo[C(CHCH3)CHCHCHCH]* + H*", "rev-vdW-DF2": [-0.65, 0.12, 12.7, 12.7, 12.7], "r²SCAN+rVV10": [-0.78, 0.1, 12.9, 12.9, 12.9], "optB88-vdW": [-0.57, 0.17, 12.2, 12.3, 12.4], "RPBE": [-0.25, 0.35, 10.3, 10.8, 11.1], "bonds_at_the_saddle": "C–H 1.47 Å", "log10_prefactor": 13.8}, {"step": "(EtCp)* → cyclo[C(CH2CH2)CHCHCHCH]* + H*", "rev-vdW-DF2": [-0.56, 0.66, 6.9, 7.8, 8.5], "r²SCAN+rVV10": [-0.67, 0.68, 6.7, 7.6, 8.3], "optB88-vdW": [-0.47, 0.73, 6.2, 7.2, 8.0], "RPBE": [-0.12, 0.99, 3.4, 4.9, 6.0], "bonds_at_the_saddle": "C–H 1.56 Å", "log10_prefactor": 13.6}]}, "the_precursor_alone": {"about": "One dose and purge of the precursor on the clean face at 400 °C, in rev-vdW-DF2's simulation.", "gases_given_off_less_taken_up_per_nm2": {"H2(g)": 13, "MoH2(EtCp)2(g)": -1.6}, "left_on_each_nm2": {"CCCHCHCCC*": 2.4, "C2*": 1.9, "C*": 0.47, "CCCHCHCC*": 0.097}, "one_of_its_routes": "MoH2(EtCp)2(g) → Mo(s) + 2 CCCHCHCCC* + 8 H2(g)", "steps": [{"step": "MoH2(EtCp)2(g) → MoH2(EtCp)2*", "values": "as above"}, {"step": "MoH2(EtCp)2* → MoH(EtCp)2* + H*, with no saddle by assumption", "values": "as above"}, {"step": "MoH(EtCp)2* → Mo(EtCp)2* + H*", "values": "as above"}, {"step": "Mo(EtCp)2* → Mo(cyclo[C(CHCH3)CHCHCHCH])(EtCp)* + H*", "values": "as above"}, {"step": "Mo(cyclo[C(CHCH3)CHCHCHCH])(EtCp)* → Mo(EtCp)* + cyclo[C(CHCH3)CHCHCHCH]*", "values": "as above"}, {"step": "Mo(EtCp)* → Mo(cyclo[C(CHCH3)CHCHCHCH])* + H*", "values": "as above"}, {"step": "Mo(cyclo[C(CHCH3)CHCHCHCH])* → Mo* + cyclo[C(CHCH3)CHCHCHCH]*", "values": "as above"}, {"step": "cyclo[C(CHCH3)CHCHCHCH]* → cyclo[C(CHCH2)CHCHCHCH]* + H*", "times": "2", "values": "as above"}, {"step": "cyclo[C(CHCH2)CHCHCHCH]* → cyclo[C(CHCH)CHCHCHCH]* + H*", "times": "2", "values": "as above"}, {"step": "cyclo[C(CHCH)CHCHCHCH]* → cyclo[C(CHC)CHCHCHCH]* + H*", "times": "2", "values": "as above"}, {"step": "cyclo[C(CHC)CHCHCHCH]* → cyclo[C(CC)CHCHCHCH]* + H*", "times": "2", "values": "as above"}, {"step": "cyclo[C(CC)CHCHCHCH]* → CHCHCHCHCCC*", "times": "2", "values": "as above"}, {"step": "CHCHCHCHCCC* → CCHCHCHCCC* + H*", "times": "2", "values": "as above"}, {"step": "CCHCHCHCCC* → CCCHCHCCC* + H*", "times": "2", "values": "as above"}, {"step": "2 H* → H2*, with no saddle by assumption", "times": "8", "note": "Many starts of H2* fell apart as they relaxed on the learned potential PET-MAD, so the simulation lets it split and rejoin with no saddle, beside any path that has one. DFT didn't test that.", "reaction_energy_eV": {"rev-vdW-DF2": 1.01, "r²SCAN+rVV10": 1.13, "optB88-vdW": 0.99, "RPBE": 0.95}}, {"step": "H2* → H2(g)", "times": "8", "rev-vdW-DF2": [0.4, 0.4, 10.5, 11.1, 11.6], "r²SCAN+rVV10": [0.49, 0.49, 9.5, 10.3, 10.9], "optB88-vdW": [0.35, 0.35, 11.0, 11.6, 11.9], "RPBE": [0.21, 0.21, 12.6, 12.8, 13.0], "log10_prefactor": 14.7}, {"step": "Mo* → Mo(s)", "values": "as above"}]}, "by_thermodynamics": {"about": "Each reactant's most favourable overall reaction by itself or with the film, whatever its rate, among the calculated solids and this network's gases, by rev-vdW-DF2's free energy at 300 °C.", "MoH2(EtCp)2": {"reaction": "27 Mo(s) + MoH2(EtCp)2(g) → 14 Mo2C(s) + 10 H2(g)", "electronic energy, and free energy at 200, 300 and 400 °C with each gas at 1 bar, in eV": {"rev-vdW-DF2": [-7.38, -14.75, -15.79, -16.87], "r²SCAN+rVV10": [-5.66, -13.03, -14.07, -15.15], "optB88-vdW": [-6.74, -14.11, -15.15, -16.23], "RPBE": [-3.72, -11.09, -12.13, -13.21]}, "agreement": "The functionals agree on the sign at 300 °C, where they differ by up to 3.66 eV, or 26% of its mean size."}, "CH3OH": {"reaction": "5/2 Mo(s) + CH3OH(g) → Mo2C(s) + 1/2 MoO2(s) + 2 H2(g)", "electronic energy, and free energy at 200, 300 and 400 °C with each gas at 1 bar, in eV": {"rev-vdW-DF2": [-1.41, -2.13, -2.19, -2.26], "r²SCAN+rVV10": [-1.32, -2.03, -2.09, -2.16], "optB88-vdW": [-1.53, -2.25, -2.31, -2.38], "RPBE": [-0.63, -1.35, -1.41, -1.48]}, "agreement": "The functionals agree on the sign at 300 °C, where they differ by up to 0.90 eV, or 45% of its mean size."}}, "decomposition_in_the_gas": {"method": "Single points in Gaussian bases in our DFT code, on PBE0-D3(BJ) structures, for the single steps that a search with the learned potential OrbMol-v2 found likeliest. Saddles have transition-state theory's rates, and bonds that break without one a ceiling, from rejoining at every collision. The rates are for 10 Pa of the vapour in 100 Pa of N2, and are forward ones alone, so less is lost where the products rejoin. Surfaces, chains and routes of several steps aren't counted, and can be far faster. Against 5 measured rates of silanes' and aluminium alkyls' eliminations at high pressure, the rates were off by a mean factor of 18.1 in ωB97M-V, 19.8 in PBE0-D3(BJ) and 86.0 in r²SCAN-D4. As free-energy barriers, in ωB97M-V, 8 differences between them of over 0.2 eV (0.68 on average) were 29% off, and 100% had the right sign. So ωB97M-V missed our pass mark (tenfold, with differences under 50% off and 85% right in sign). No transition metal's rate was checked, nor the slowing at low pressure. These rates aren't in the simulation.", "MoH2(EtCp)2": {"fastest_at_400_°C": "MoH2(EtCp)2 → Mo(EtCp)2 + H2", "doubts": ["Some of these results are doubtful; see the notes after them."], "log10 of a ceiling on the calculated channels' forward rate per second at 200, 300 and 400 °C": {"ωB97M-V": [5.8, 6.7, 6.8], "PBE0-D3(BJ)": [5.5, 6.7, 6.8], "r²SCAN-D4": [5.2, 6.6, 6.8], "ωB97M(2)": [2.7, 5.3, 6.6]}, "notes_on_the_results": {"doubts": ["The fastest channel, MoH2(EtCp)2 → Mo(EtCp)2 + H2, needs a change of spin, so its real rate may be lower by many powers of ten."]}}, "CH3OH": {"fastest_at_400_°C": "CH3OH → CH3 + OH", "log10 of a ceiling on the calculated channels' forward rate per second at 200, 300 and 400 °C": {"ωB97M-V": [-27.2, -20.1, -15.0], "PBE0-D3(BJ)": [-26.3, -19.3, -14.4], "r²SCAN-D4": [-24.5, -17.9, -13.2], "ωB97M(2)": [-27.5, -20.3, -15.2], "CCSD(T)": [-26.8, -19.7, -14.8]}}}}, "simulated_growth": {"about": "Simulated every 25 °C. Growth is the metal's atoms a nm² in the last cycle, and counts from 0.15. It's unlimited, as in chemical vapour deposition, if it's over 30 or if a dose of the precursor by itself still deposits over a quarter as much after 200 to 1,900 s of it, on the shared steps, which lack any traps or routes that this cycle's add. That deposit may then still be changing, by tenfold or more. What one reactant deposits otherwise is named at about that share, and etching is a net loss of the metal. Such rates assume an endless supply of gas. Self-limited growth needn't be saturated, since the cycle may clear the residues that stop a reactant by itself. A window is where growth is self-limited, the metal's share of the deposit is within 9 at.% of the film's, the precursor doesn't go on depositing with its residues, and no foreign solid is named. One is named only if it's favoured at the end of every dose (in unlimited growth, of the precursor's), among the elements and the incomplete set of compounds, nearly all binary, that were calculated. The face also has to hold over one atom a nm² of each of its foreign elements, even if only in whole ligands, so a solid may be favoured within a window too. Of several, the one that gains most for each of its atoms is named, though another may be more stable. Wherever growth passed those tests as self-limited, up to five cycles were also run with the precursor's dose 100 times as long, and likewise with that of any co-reactant with Al or Zn. The precursor's part of a deposit is its metal, and that co-reactant's is all the rest. Unless that part was then under 4.5 atoms a nm², or under 7.5 times the usual growth, whole runs followed with the dose 10 and 100 times as long, and one that swings gives its mean. A rise from one length to the next is steep if each usual dose's length adds over 0.15 atoms a nm², and over a quarter of the usual growth. Growth doesn't count as self-limited where that part passes 45 atoms a nm² (80 for the precursor on a metal, with a co-reactant of Si or B, or with one of Al or Zn where the precursor alone deposits under 0.15) with or after a steep rise, even if it then levels off. Where the hundredfold dose gave under 45, but over 13.5 and over 22.5 times the usual growth, a dose 1,000 times as long was run too, which counts only if its own rise is steep. All those runs start from the clean face, which a longer dose can poison sooner, so a rise can be missed. The amounts are given up to 400 °C, and not for the further runs. All four functionals put every checked deposition from a halide, a carbonyl or RuO4 too far uphill, by about half of its enthalpy's mean size, so a lack of growth, or etching, may be false even where they agree.", "doubt": "As the precursor lands, a ligand already lets go of much of its hold on the metal, so its binding includes that, and its first barriers aren't those of the whole molecule. Whether a search finds such a form is partly chance, and can make similar precursors' binding differ by over 2 eV. The precursor's carbon has no sink in the model's main runs, so any that stays shuts the face, and limits the growth by assumption. A lack of deposition by the precursor alone, or a window's upper end, is therefore no sign that it's stable. In the other limit, if its carbon can also become graphite with no barrier, which may be too easy, the precursor alone first goes on depositing at 200 °C in rev-vdW-DF2. Only bare C atoms and chains become graphite, so any other fragments can jam the face, and delay that by over 100 K. Growth counts as self-limited at 600 to 650 °C in RPBE, though it's unlimited at a lower temperature. Only thresholds tell the two apart, so it may still rise in step with the dose. ", "rev-vdW-DF2": {"outcomes": {"50 to 650 °C": "no growth of Mo, with solid C favoured"}, "°C": [100, 150, 200, 250, 300, 350, 400], "Mo in a cycle": [0, 0, 0, 0, 0, 0, 0], "Mo from the precursor alone, with no sink for its carbon": [0, 0, 0, 0, 0, 0, 0], "Mo from the precursor alone, if its residues can form solids, and its carbon graphite, with no barrier": [0, 0, 0.97, 1.9, 5.7, 57, 470], "C left in broken ligands by its first dose": [24, 24, 25, 25, 25, 24, 22], "at_400_°C_where_the_cycles_give_no_growth": {"left_on_each_nm2": {"CCCHCHCCC*": 2.5, "C2*": 1.9, "C*": 0.46, "O*": 0.22}}}, "r²SCAN+rVV10": {"outcomes": {"50 to 650 °C": "no growth of Mo, with solid C favoured"}, "°C": [100, 150, 200, 250, 300, 350, 400], "Mo in a cycle": [0, 0, 0, 0, 0, 0, 0], "Mo from the precursor alone, with no sink for its carbon": [0, 0, 0, 0, 0, 0, 0], "Mo from the precursor alone, if its residues can form solids, and its carbon graphite, with no barrier": [0, 0, 0, 1.8, 2.0, 6.0, 48], "C left in broken ligands by its first dose": [23, 24, 24, 25, 25, 24, 22], "at_400_°C_where_the_cycles_give_no_growth": {"left_on_each_nm2": {"CCCHCHCCC*": 2.7, "C2*": 1.6, "O*": 0.21, "C*": 0.19}}}, "optB88-vdW": {"outcomes": {"50 to 650 °C": "no growth of Mo, with solid C favoured"}, "°C": [100, 150, 200, 250, 300, 350, 400], "Mo in a cycle": [0, 0, 0, 0, 0, 0, 0], "Mo from the precursor alone, with no sink for its carbon": [0, 0, 0, 0, 0, 0, 0], "Mo from the precursor alone, if its residues can form solids, and its carbon graphite, with no barrier": [0, 0, 0.41, 1.8, 3.1, 25, 210], "C left in broken ligands by its first dose": [24, 24, 25, 25, 25, 24, 22], "at_400_°C_where_the_cycles_give_no_growth": {"left_on_each_nm2": {"CCCHCHCCC*": 2.7, "C2*": 1.6, "O*": 0.61, "C*": 0.5}}}, "RPBE": {"outcomes": {"50 to 100 °C": "no growth of Mo, with solid Mo2C favoured", "125 °C": "unlimited growth, with solid Mo2C favoured", "150 to 175 °C": "no growth of Mo, with solid Mo2C favoured", "200 to 225 °C": "no growth of Mo, with solid C favoured", "250 to 525 °C": "no growth of Mo, with solid C favoured; the precursor by itself deposits more if its residues can form Mo2C", "550 to 575 °C": "no growth of Mo, with solid Mo2C favoured; the precursor by itself deposits more if its residues can form Mo2C", "600 to 650 °C": "self-limited growth, with solid Mo2C favoured; the precursor by itself deposits more if its residues can form Mo2C"}, "°C": [100, 150, 200, 250, 300, 350, 400], "Mo in a cycle": [0, 0.039, 0, 0, 0, 0, 0], "Mo from the precursor alone, with no sink for its carbon": [0.14, 0.048, 0.032, 0, 0, 0, 0], "the same if its residues can form solids": [0.14, 0.021, 0, 7.5, 8.7, 92, 820], "Mo from the precursor alone, if its residues can form solids, and its carbon graphite, with no barrier": [0.024, 46, 110, 440, 5300, 45000, 87000], "still_changing_in_the_last_cycle": "125 to 150 and 575 to 600 °C", "earlier_cycles_that_did_grow_where_the_last_doesn't,_if_ten_or_more": {"150 °C": 42}, "C left in broken ligands by its first dose": [15, 13, 13, 13, 14, 14, 12], "at_100_°C_where_the_cycles_give_no_growth": {"left_on_each_nm2": {"C2*": 1.8, "CCHCHCC*": 1.7, "CCCHCHCC*": 0.21, "Mo(cyclo[C(CHCH3)CHCHCHCH])(EtCp)*": 0.16}, "most_limiting_step": "Mo(cyclo[C(CHCH3)CHCHCHCH])(EtCp)* → Mo(EtCp)* + cyclo[C(CHCH3)CHCHCHCH]*, in the dose and purge of CH3OH. Its barrier on the bare face is 0.49 eV. Made ten times faster both ways, it raises the growth a few cycles later from 0.0006 to 0.0056, the most of 28 tried that pile up no residue. Over the last 20 of 200 more cycles the mean growth is 0.18 with that haste, and 0.016 without."}}, "rev-vdW-DF2, if every adsorbate crowds every other": {"50 to 75 °C": "no growth of Mo, with solid MoC favoured", "100 to 150 °C": "no growth of Mo, with solid C favoured", "175 to 200 °C": "no growth of Mo, with solid MoC favoured", "225 to 650 °C": "no growth of Mo, with solid C favoured"}}, "one_simulated_cycle": {"about": "Cycle 100 of rev-vdW-DF2's simulation at 400 °C, on each nm². Only the largest amounts are given.", "doses": [{"dose": "MoH2(EtCp)2", "gases_given_off_less_taken_up": {}, "left_after_its_purge": {"CCCHCHCCC*": 2.5, "C2*": 1.9, "C*": 0.46, "O*": 0.22}}, {"dose": "CH3OH", "gases_given_off_less_taken_up": {"H2(g)": 0.033, "CH3OH(g)": -0.033, "HCHO(g)": 0.032}, "left_after_its_purge": {"CCCHCHCCC*": 2.5, "C2*": 1.9, "C*": 0.46, "O*": 0.22}}]}, "simulated_window_up_to_400_°C": {"rev-vdW-DF2": "none", "r²SCAN+rVV10": "none", "optB88-vdW": "none", "RPBE": "none", "agreement": "No functional has one.", "rev-vdW-DF2, if every adsorbate crowds every other": "none"}}